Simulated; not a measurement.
{"formula": "TlBiCr2O8", "space_group": "P-3", "property": "band gap", "method": {"name": "HSE06, without phonons or spin–orbit coupling, but for the values that name the coupling", "program": "dft", "known_error": "We have no test on chromates, and in our tests on 35 oxides of other early transition metals with wide gaps, HSE06 lay 1.0 eV above the measured edge of absorption on average."}, "notes": ["The chromate ion also absorbs light below this gap, by an excitation within the ion, so the gap is no edge of absorption.", "The change that spin–orbit coupling makes to the gap is from HSE06 made self-consistent with it."], "structure": {"cell": {"a": 5.436, "c": 8.003}, "sites": [["Tl", "1a", 0, 0, 0], ["Bi", "1b", 0, 0, 0.5], ["Cr", "2d", "1/3", "2/3", 0.2486], ["O", "2d", "1/3", "2/3", 0.0489], ["O", "6g", 0.0712, 0.3571, 0.3159]], "relaxed_in": "r²SCAN", "starting_structure": "a calculated one from the Alexandria database"}, "values": {"band_gap_eV": 3.06, "gap_type": "indirect", "valence_top_at": "Γ", "conduction_bottom_at": "M", "least_direct_gap_eV": 3.26, "least_direct_gap_at": "M", "band_gap_with_spin_orbit_eV": 2.89, "least_direct_gap_with_spin_orbit_eV": 3.1}, "ground_state": {"method": "r²SCAN", "program": "dft", "energy_above_hull_meV_per_atom": 0, "band_gap_eV": 2.23, "band_gap_with_spin_orbit_eV": 2.11, "magnetic_order": "none"}, "run_times": {"this_property": ["HSE06 single point with band energies, 2 runs (12 atoms): 13 s (18 k-points, bands at 1 k-point) and 34 s (48 k-points, bands at 2 k-points) on 16 vCPUs (Intel Xeon).", "HSE06+SOC single point with band energies (12 atoms, 18 k-points, bands at 1 k-point): 78 s on 16 vCPUs (Intel Xeon).", "Together these used 33 vCPU-minutes."]}}